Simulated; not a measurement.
{"formula": "Ba2Si", "space_group": "Pnma", "property": "point defect", "of": {"defect": "Al on Si's site"}, "method": {"name": "DD-RSH-CAM supercell at one k-point, with the atoms held where r²SCAN left them after a search in PBEsol, and corrected for its size", "program": "VASP 6.6.1, with our DFT code for the band gap and the permittivities, and pydefect 0.10.1 for the correction", "known_error": "Four deep acceptors' levels were 0.4 to 1.2 eV deeper than measured."}, "notes": ["Charges from +3 to −1 were calculated, in a supercell of 48 atoms whose images lie 13.2 Å apart. There, at one mean-value k-point, away from Γ, VASP relaxed 17 defect structures with PBEsol, and then, with r²SCAN, the best at each charge that the defect held. A relaxation stops, often at its first step in the second functional, once it is predicted to gain under 4 meV more in the first or 8 meV in the second, and that gain is counted. One that runs out of steps may have up to 50 meV left. The size correction (after Kumagai and Oba) uses a static permittivity of 26 to 39 by axis, from our DFT code's perturbation theory with r²SCAN. That functional gives this crystal a direct gap of only 0.16 eV, so the permittivity is a rough one, from a coarse k-mesh that avoids the points of high symmetry."], "caution": "Some of these results are doubtful; see the notes after them.", "values": {"host_band_gap_eV": 0.18, "stable_charges": [0], "further_charges_may_be_stable": true, "transition_levels": []}, "structure": {"cell": {"a": 8.465, "b": 5.411, "c": 10.121}, "sites": [["Ba", "4c", 0.0189, 0.25, 0.1715], ["Ba", "4c", 0.1464, 0.25, 0.5835], ["Si", "4c", 0.2492, 0.25, 0.9003]], "relaxed_in": "r²SCAN", "starting_structure": "a calculated one from the Materials Project"}, "ground_state": {"method": "r²SCAN", "program": "our DFT code", "energy_above_hull_meV_per_atom": 0, "magnetic_order": "none"}, "notes_on_the_results": {"notes": ["Those differ slightly, which adds to the error of any difference between the runs, and can by itself fail a check.", "VASP then ran DD-RSH-CAM on three of the defect's structures and on the perfect cell, with the atoms held. Those are the states that were stable in r²SCAN or might become so, and the hybrid hasn't tested any other charge. The valence-band top is the perfect cell's highest level, moved by r²SCAN's step from its k-point to the true top, and the gap of 0.2 eV is DD-RSH-CAM's by our DFT code. DD-RSH-CAM's share of exact exchange falls from 100% at short range to 6% at long range, which is the inverse of the crystal's electronic permittivity, and is half way between at 0.4 Å.", "The defect is neutral at every Fermi level, with no level found in the gap. No positive state was found to be stable in the gap (though the crossing (+1/0) lies only 0.03 eV inside the valence band). No negative state was found to be stable in the gap (though the crossing (0/−1) lies only 0.02 eV inside the conduction band).", "Counting from the valence-band top, the study from r²SCAN's energies, in HSE06's gap of 0.3 eV, has no level in the gap.", "At a charge of 0, with one unpaired electron and 46% of the atoms' spin on one Al and one Ba, it has 9 Ba at 3.38 to 4.02 Å, where Si had 9 Ba at 3.32 to 4.07 Å.", "By a count of its electrons this Al is a single acceptor, with a closed shell at a charge of −1. That misses being stable by no more than this method can err, so it may well be stable. In our runs such a defect very seldom keeps an odd electron at every Fermi level, so another stable charge and its level may well have been missed. Only the nearest neighbours are listed, so longer bonds may be left out.", "The remaining notes are on the crystal's structure and ground state.", "In r²SCAN, a gap as narrow as this crystal's is often half the real one, or less."]}, "run_times": {"this_property": ["Our DFT code, r²SCAN DFPT permittivity and Born charges with their ground state (12 atoms, 90 k-points, further k-points of its own for the field's response): 3.1 min on 16 vCPUs (Intel Xeon).", "Our DFT code, RPA@r²SCAN dielectric matrix at one q-point with its ground state (12 atoms, 2 k-points, 1,934 empty bands, 150 eV screening cutoff): 4.4 min on 16 vCPUs (Intel Xeon).", "Our DFT code, DD-RSH-CAM single point (12 atoms, 32 k-points): 52 s on 32 vCPUs (AMD EPYC).", "Our DFT code, DD-RSH-CAM's screened stand-in single point with band energies, 2 runs (12 atoms, 32 k-points): 72 s (bands at 4 k-points) and 80 s (bands at 2 k-points) on 32 vCPUs (AMD EPYC).", "Our DFT code, r²SCAN single point, 2 runs (12 atoms): 10 s (24 k-points) and 18 s (90 k-points) on 4 vCPUs (Intel Xeon).", "Our DFT code, HSE06 single point with band energies, 2 runs (12 atoms, 32 k-points): 69 s (bands at 2 k-points) and 92 s (bands at 4 k-points) on 32 vCPUs (Intel Xeon).", "Our DFT code, r²SCAN single point with band energies (12 atoms, 54 k-points, bands at 4 k-points): 15 s on 4 vCPUs (Intel Xeon).", "Our DFT code, r²SCAN DFPT permittivity and Born charges with their ground state (12 atoms, 24 k-points): 3.1 min on 16 vCPUs (Intel Xeon).", "Our DFT code, r²SCAN DFPT Γ-point phonons with their ground state (12 atoms, 24 k-points): 5.2 min on 16 vCPUs (Intel Xeon).", "pydefect, finite-size charge corrections, 21 runs: 1 to 3 s each on 4 vCPUs, summing to 45 s.", "Its runs, timed or not, include those on the perfect crystal, and the semilocal search for the defect's structures."]}}